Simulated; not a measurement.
{"formula": "ZrSn(PO4)2", "space_group": "C2/m", "property": "core-level binding energy in X-ray photoemission", "of": {"line": "P 2p3/2"}, "method": {"name": "HSE06 without the valence electrons' spin–orbit coupling, with a core electron taken out of one atom in a supercell of 48 atoms, and the valence electrons relaxed (ΔSCF)", "program": "dft", "known_error": "In our tests without moments, this calculation in HSE06 missed 25 measured lines of B to Ti by 0.45 eV on average, mostly on the low side."}, "notes": ["The hole leaves the supercell charged. The DFT code adds 0.68 eV for its periodic images, with the electrons' permittivity of 3.3 to 3.7 that it gives in r²SCAN.", "Counted from the valence band's top, an energy tells as much of that top as of the atom's charge, and a spectrum that is counted from the Fermi level would lie higher.", "The energies are the calculation's own, with no measured line to set their scale. In the supercell, the DFT code's search for a lower state of the electrons was off. Satellites, vibrations and surfaces are left out.", "The remaining notes are on the crystal's structure and ground state.", "The gap in r²SCAN is typically 20 to 30% too narrow, by our tests."], "values": {"binding_energy_from_the_valence_band_top_eV": 130.79, "counted_from": "the valence band's top"}, "structure": {"cell": {"a": 8.357, "b": 5.371, "c": 7.499, "beta": 89.8}, "sites": [["Zr", "2a", 0, 0, 0], ["Sn", "2c", 0, 0, 0.5], ["P", "4i", 0.356, 0, 0.77], ["O", "4i", 0.2334, 0, 0.923], ["O", "4i", 0.2837, 0, 0.5866], ["O", "8j", 0.0373, 0.2647, 0.2038]], "relaxed_in": "r²SCAN", "starting_structure": "a calculated one from the Alexandria database"}, "ground_state": {"method": "r²SCAN", "program": "dft", "energy_above_hull_meV_per_atom": 59, "magnetic_order": "none"}, "notes_on_the_results": {"notes": ["The same calculation in plain r²SCAN gives 133.21 eV. Part of that difference is the core's own, and alike in all of the element's crystals."]}, "run_times": {"this_property": ["HSE06 single point (12 atoms, 36 k-points): 30 s on 16 vCPUs (Intel Xeon).", "r²SCAN DFPT permittivity and Born charges with their ground state (12 atoms, 48 k-points, further k-points of its own for the field's response): 15 s on 16 vCPUs (AMD EPYC).", "pydefect, image-charge correction: 1 s on 4 vCPUs (Intel Xeon).", "HSE06 ΔSCF core-level binding energy from a ground state and a spin-polarised core-hole run (48 atoms, 9 k-points): 9.9 min on 16 vCPUs (Intel Xeon).", "r²SCAN single point (12 atoms, 36 k-points): 7 s on 4 vCPUs (Intel Xeon).", "r²SCAN ΔSCF core-level binding energy from a ground state and a spin-polarised core-hole run (48 atoms, 9 k-points): 56 s on 16 vCPUs (Intel Xeon).", "Together these used 3.1 vCPU-hours."]}}